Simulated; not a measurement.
{"formula": "C7H5NO3S", "space_group": "P2_1/c", "property": "spin–orbit splittings at the band edges", "method": {"name": "r²SCAN with spin–orbit coupling", "program": "dft", "known_error": "In our tests on 11 semiconductors with no atom heavier than tellurium, r²SCAN's split-off energies were typically 5% under the measured ones (in Carrier and Wei, arXiv:cond-mat/0403409), while its gaps are usually too narrow, and its spin splittings have had only one test against measurement (Sakano et al., arXiv:1205.3005)."}, "notes": ["The bands, and so the gap, were made self-consistent with spin–orbit coupling, with no atom moved.", "The crystal has an inversion, which with time reversal keeps every level twofold, so no band's spins are split.", "Coordinates of k are in the reciprocal axes of the conventional cell.", "The remaining notes are on the crystal's structure and ground state.", "In a crystal of molecules, the gap in r²SCAN+rVV10 was typically 35 to 45% narrower than by G₀W₀ in our tests."], "structure": {"cell": {"a": 9.297, "b": 6.865, "c": 11.539, "beta": 102.57}, "sites": [["C", "4e", 0.0839, 0.2477, 0.4673], ["C", "4e", 0.1282, 0.5724, 0.8685], ["C", "4e", 0.1615, 0.0632, 0.4592], ["C", "4e", 0.2142, 0.7395, 0.877], ["C", "4e", 0.2781, 0.0321, 0.5554], ["C", "4e", 0.3293, 0.7296, 0.4752], ["C", "4e", 0.364, 0.6342, 0.0668], ["H", "4e", 0.037, 0.5485, 0.7936], ["H", "4e", 0.1098, 0.0213, 0.0903], ["H", "4e", 0.1916, 0.6525, 0.307], ["H", "4e", 0.3935, 0.5972, 0.4803], ["H", "4e", 0.4531, 0.6582, 0.1431], ["O", "4e", 0.0236, 0.6925, 0.6053], ["O", "4e", 0.2566, 0.1717, 0.7655], ["O", "4e", 0.4229, 0.1566, 0.1613], ["N", "4e", 0.1483, 0.1564, 0.0693], ["S", "4e", 0.2919, 0.229, 0.655]], "relaxed_in": "r²SCAN+rVV10", "starting_structure": "a measured one from the Crystallography Open Database"}, "values": {"r²SCAN_gap_without_the_coupling_eV": 3.8, "r²SCAN_gap_with_the_coupling_eV": 3.8, "valence_top_at": "Γ", "conduction_bottom_at": "near k = (0.5, 0.29, −0.04)", "valence_spin_splitting_meV": 0, "valence_spin_splitting_coefficient_α_eV_Å": 0, "conduction_spin_splitting_meV": 0, "conduction_spin_splitting_coefficient_α_eV_Å": 0}, "ground_state": {"method": "r²SCAN+rVV10", "program": "dft", "energy_above_hull_meV_per_atom": 269, "magnetic_order": "none"}, "notes_on_the_results": {"notes": ["Without the coupling, neither edge is a threefold level that lies clear of the other bands, so no split-off energy is given."]}, "run_times": {"this_property": ["r²SCAN single point, 2 runs (68 atoms): 19 s (18 k-points) and 29 s (60 k-points) on 16 vCPUs (Intel Xeon).", "r²SCAN single point with band energies, 2 runs (68 atoms, 18 k-points): 19 s (bands at 30 k-points) and 51 s (bands at 60 k-points) on 16 vCPUs (Intel Xeon).", "r²SCAN+SOC single point with band energies (68 atoms, 18 k-points, with a search for the band edges over many further k-points): 46 s on 16 vCPUs (Intel Xeon).", "Together these used 44 vCPU-minutes."]}}